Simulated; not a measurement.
{"formula": "Y4Ag2GaAl", "space_group": "R-3m", "property": "surface energy and work function", "of": {"face": "(1 1 -2 0)", "termination": "Y4Ag2GaAl, with Y4Ag2GaAl at 2.56 Å beneath it as cut"}, "method": {"name": "r²SCAN on a slab", "program": "dft", "known_error": "In our r²SCAN tests, work functions were 0.2 eV too low on average and up to 0.7 (37 faces of 16 crystals), and five elements' mean surface energies within 21% of measurement; compounds' are untested."}, "notes": ["The surface stress is rough: in our test on one face of a metal, it went from 0.8 to 1.9 N/m with the mesh and the thickness.", "The cut breaks 10.8 Y–Ag (3.08 to 3.20 Å), 10.8 Y–Y (3.57 to 3.69 Å), 5.4 Ag–Al (3.55 Å), 5.4 Y–Al (3.16 Å) and 5.4 Y–Ga (3.12 Å) bonds per nm², for the two new faces together.", "The slab is bare and stoichiometric. A learned potential (PET-OMat) chose its cut and starting positions, from which r²SCAN relaxed it. A reconstruction may have been missed, and no other thickness was tried."], "structure": {"cell": {"a": 5.12, "c": 25.112}, "sites": [["Y", "6c", 0, 0, 0.1227], ["Y", "6c", 0, 0, 0.3732], ["Ag", "6c", 0, 0, 0.2446], ["Ga", "3a", 0, 0, 0], ["Al", "3b", 0, 0, 0.5]], "relaxed_in": "r²SCAN", "starting_structure": "a calculated one from the Alexandria database", "slab": {"atoms": 32, "thickness_A": 10.2, "surface_cell": {"a": 8.87, "b": 8.88, "gamma": 70.5}}}, "values": {"surface_energy_J_per_m2": 1.14, "work_function_eV": 3.56, "tensile_surface_stress_averaged_over_directions_N_per_m": 1.4, "outer_atoms_move_out_from_slab_middle_A": {"Ga": -0.01, "Y": 0.02, "Ag": -0.26, "Al": 0.09}}, "ground_state": {"method": "r²SCAN", "program": "dft", "energy_above_hull_meV_per_atom": 16, "magnetic_order": "none"}, "run_times": {"this_property": ["The learned potential PET-OMat, first guess at the structure, which DFT may not use (8 atoms): 10 s on 4 vCPUs (AMD EPYC).", "The learned potential PET-OMat, screening and relaxations of candidate slabs, 3 runs (at most 112 atoms): from 26 s (1 face) to 4.2 min (14 faces) on 16 vCPUs (AMD EPYC), summing to 5.2 min.", "r²SCAN relaxation in a fixed cell, 5 runs (cell with vacuum): from 23 s (16 atoms, 64 k-points, 5 steps) to 3.9 min (48 atoms, 20 k-points, 6 steps) on 16 vCPUs (Intel Xeon), summing to 12 min.", "r²SCAN single point, 9 runs: from 21 s (16 atoms, 121 k-points, cell with vacuum) to 2.7 min (48 atoms, 42 k-points, cell with vacuum) on 16 vCPUs (Intel Xeon), summing to 13 min.", "r²SCAN single point (8 atoms, 968 k-points): 84 s on 4 vCPUs (Intel Xeon).", "Together these used 8.1 vCPU-hours.", "These runs were for 5 cuts of its faces together."]}}